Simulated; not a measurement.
{"formula": "Ni2ZrAl", "space_group": "Fm-3m", "property": "surface energy and work function", "of": {"face": "(1 1 1)", "terminations": ["Ni, with Al at 0.88 Å beneath it as cut", "Zr, with Ni at 0.88 Å beneath it as cut"]}, "method": {"name": "r²SCAN on a slab", "program": "dft", "known_error": "In our r²SCAN tests, work functions were 0.2 eV too low on average and up to 0.7 (37 faces of 16 crystals), and five elements' mean surface energies within 21% of measurement; compounds' are untested."}, "notes": ["The slab has no spin, so any moment that Ni would take up at the face is left out.", "The surface stress is rough: in our test on one face of a metal, it went from 0.8 to 1.9 N/m with the mesh and the thickness.", "The cut breaks 25.0 Ni–Zr (2.63 Å), 18.7 Ni–Ni (3.04 Å), 18.7 Zr–Al (3.04 Å) and 12.5 Ni–Al (2.63 Å) bonds per nm², for the two new faces together.", "The slab's two sides differ, so its energy and stress are their means, and any pair of numbers is in the order of the terminations.", "The slab is bare and stoichiometric. A learned potential (PET-OMat) chose its cut and starting positions, from which r²SCAN relaxed it, with its middle held. A reconstruction may have been missed, and no other thickness was tried.", "The remaining notes are on the crystal's structure and ground state.", "A real form can lie above another if it is made at high pressure or temperature. DFT can also misrank two forms, as r²SCAN puts rutile above anatase, and hcp Co above bcc."], "caution": "The crystal's structure or ground state is in some doubt; see the notes after the results.", "values": {"mean_surface_energy_J_per_m2": 2.09, "work_function_eV": [4.23, 2.59], "mean_tensile_surface_stress_averaged_over_directions_N_per_m": 4.6, "outer_atoms_move_out_from_slab_middle_A": [{"Ni": -0.28}, {"Zr": 0.02}]}, "structure": {"cell": {"a": 6.083}, "sites": [["Ni", "8c", 0.25, 0.25, 0.25], ["Zr", "4a", 0, 0, 0], ["Al", "4b", 0.5, 0.5, 0.5]], "relaxed_in": "r²SCAN", "starting_structure": "a calculated one from the Materials Project", "slab": {"atoms": 16, "thickness_A": 14.0, "surface_cell": {"a": 4.3, "b": 4.3, "gamma": 120.0}}}, "ground_state": {"method": "r²SCAN", "program": "dft", "energy_above_hull_meV_per_atom": 31, "magnetic_order": "none"}, "notes_on_the_results": {"notes": ["The remaining notes are on the crystal's structure and ground state.", "The crystal lies 31 meV per atom above another structure of this formula, one from OQMD in space group P6_3/mmc."]}, "run_times": {"this_property": ["The learned potential PET-OMat, first guess at the structure, which DFT may not use (4 atoms): 14 s on 4 vCPUs (AMD EPYC).", "The learned potential PET-OMat, screening and relaxations of candidate slabs, 3 runs (at most 112 atoms): from 24 s (1 face) to 83 s (8 faces) on 16 vCPUs (Intel Xeon), summing to 2.3 min.", "r²SCAN relaxation in a fixed cell, 4 runs (cell with vacuum): from 13 s (16 atoms, 81 k-points, 5 steps) to 43 s (40 atoms, 36 k-points, 4 steps) on 16 vCPUs (AMD EPYC), summing to 1.7 min.", "r²SCAN single point, 3 runs (cell with vacuum): from 18 s (20 atoms, 169 k-points) to 53 s (40 atoms, 81 k-points) on 16 vCPUs (AMD EPYC), summing to 97 s.", "r²SCAN single point, 5 runs: from 23 s (4 atoms, 3,211 k-points) to 56 s (4 atoms, 3,627 k-points) on 4 vCPUs (AMD EPYC), summing to 3.1 min.", "Together these used 1.7 vCPU-hours.", "These runs were for 4 cuts of its faces together."]}}